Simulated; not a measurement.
{"formula": "Au3Bi2Sb", "space_group": "Cmcm", "property": "plasma frequency and Fermi velocity", "method": {"name": "r²SCAN+rVV10", "program": "The DFT code and BoltzTraP2 26.3.1", "known_error": "In our tests on 28 metals, its plasma frequencies missed the measured ones by 13% in the median and were mostly too high, most of all in the magnets Fe and FeSn, at 1.7 and 2.6 times the measured."}, "notes": ["BoltzTraP2 interpolated the bands from 6019 irreducible k-points. The sums over the Fermi surface are at 300 K, without spin–orbit coupling. The plasma frequency is Drude's, unscreened. All electrons are taken to have one mean free path λ, which isn't calculated. Correlations that make electrons heavier are left out."], "values": {"plasma_frequency_eV": 6.69, "rms_fermi_velocity_1e5_m_per_s": 10.2, "resistivity_times_mean_free_path_1e-16_ohm_m2": 11.9, "lowest_plasma_frequency_eV": 6.44, "highest_plasma_frequency_eV": 6.82, "resistivity_times_mean_free_path_along_best_axis_1e-16_ohm_m2": 11.4, "resistivity_times_mean_free_path_along_worst_axis_1e-16_ohm_m2": 12.5}, "structure": {"cell": {"a": 13.646, "b": 7.757, "c": 5.558}, "sites": [["Au", "4a", 0, 0, 0], ["Au", "8e", 0.3468, 0, 0], ["Bi", "8g", 0.1723, 0.1607, 0.25], ["Sb", "4c", 0, 0.6761, 0.25]], "relaxed_in": "r²SCAN+rVV10", "starting_structure": "a calculated one from the Alexandria database"}, "ground_state": {"method": "r²SCAN+rVV10", "program": "dft", "energy_above_hull_meV_per_atom": 19, "magnetic_order": "none"}, "notes_on_the_results": {"notes": ["The plasma frequency is 6.82 eV along b, 6.81 along c and 6.44 along a, with a root mean square of 6.69. On their own k-mesh, these sums have 0.40 states per eV and atom at the Fermi level.", "The resistivity times λ is 11.4 × 10⁻¹⁶ Ω m² along c, 11.7 along b and 12.5 along a, with a harmonic mean of 11.9."]}, "run_times": {"this_property": ["r²SCAN+rVV10 single point with band energies, 19 runs (12 atoms, 175 k-points): from 12 s (bands at 52 k-points) to 61 s (bands at 868 k-points) on 16 vCPUs (AMD EPYC), summing to 12 min.", "BoltzTraP2, band interpolation and Boltzmann transport, 5 runs (12 atoms): from 7 s (7 bands, 52 irreducible k-points) to 42 s (9 bands, 2,207 irreducible k-points) on 4 vCPUs (AMD EPYC), summing to 89 s.", "BoltzTraP2, band interpolation and Boltzmann transport (12 atoms, 9 bands, 6,019 irreducible k-points): 1.7 min on 32 vCPUs (AMD EPYC).", "Together these used 4.2 vCPU-hours."]}}